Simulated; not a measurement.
{"formula": "Fe2NiSi", "space_group": "F-43m", "property": "plasma frequency and Fermi velocity", "method": {"name": "r²SCAN", "program": "The DFT code and BoltzTraP2 26.3.1", "known_error": "In our tests on 28 metals, its plasma frequencies missed the measured ones by 13% in the median and were mostly too high, most of all in the magnets Fe and FeSn, at 1.7 and 2.6 times the measured."}, "notes": ["BoltzTraP2 interpolated the bands from 165 irreducible k-points. The sums over the Fermi surface are at 300 K, without spin–orbit coupling. The plasma frequency is Drude's, unscreened. All electrons are taken to have one mean free path λ, which isn't calculated. Correlations that make electrons heavier are left out.", "These are the figures of the magnetic order that is given, and can change much with that order.", "The remaining notes are on the crystal's structure and ground state.", "r²SCAN puts the magnetic metals Cr, Fe and Co too low in energy beside many of their compounds, so one that has been made can seem unstable, most of all where that element is among its competing phases.", "r²SCAN can give a metal moments that are too large, or that the real one lacks, and can choose the wrong order."], "values": {"plasma_frequency_eV": 6.24, "rms_fermi_velocity_1e5_m_per_s": 6.22, "resistivity_times_mean_free_path_1e-16_ohm_m2": 9.5, "spin_polarisation_of_current_percent": 84}, "structure": {"cell": {"a": 5.624}, "sites": [["Fe", "4a", 0, 0, 0], ["Fe", "4c", 0.25, 0.25, 0.25], ["Ni", "4b", 0.5, 0.5, 0.5], ["Si", "4d", 0.75, 0.75, 0.75]], "relaxed_in": "r²SCAN", "starting_structure": "a calculated one from the Materials Cloud three-dimensional crystals database, as copied in the data set Massive Atomic Diversity"}, "ground_state": {"method": "r²SCAN", "program": "dft", "energy_above_hull_meV_per_atom": 13, "magnetic_order": "ferromagnetic"}, "notes_on_the_results": {"notes": ["The mean plasma frequency is 5.98 eV for the majority spin and 1.78 eV for the minority spin, which add in squares. In these sums the two spins have 0.17 and 0.26 states per eV and atom, with root-mean-square velocities of 9.39 and 2.29 × 10⁵ m/s. With one relaxation time, the current's spin polarisation is 84%, in favour of the majority spin."]}, "run_times": {"this_property": ["r²SCAN single point with band energies, 3 runs (4 atoms, 17×17×17 k-mesh, spin-polarised): from 28 s (bands at 72 k-points) to 42 s (bands at 320 k-points) on 4 vCPUs (AMD EPYC), summing to 98 s.", "BoltzTraP2, band interpolation and Boltzmann transport, 2 runs (4 atoms, 5 bands): 17 s (72 irreducible k-points) and 18 s (165 irreducible k-points) on 4 vCPUs (Intel Xeon).", "Together these used 8.9 vCPU-minutes."]}}